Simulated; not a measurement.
{"material": "amorphous TeO₂", "defect": "Cl in place of O", "method": "These results are calculated by density functional theory, in the hybrid HSE06 unless a key names another functional. The film is modelled by 6 periodic cells, with no surface, which were chosen from 8 for a low energy and a wide gap. First the learned potential PET-MAD-S 1.6 quenched them from the melt at about 50 K/ps, with springs to keep hot anions from pairing. r²SCAN then aged each by keeping whichever of over 100 local disturbances lowered it, and r²SCAN+rVV10 relaxed it to zero stress. Plain r²SCAN then relaxed its atoms once more. Each site is a random O atom of a cell. The film only relaxes about the defect, and isn't melted or annealed with it, so an impurity that was there during growth may be bonded otherwise. Our plane-wave PAW DFT code relaxed each charge at fixed volume and spin, first in r²SCAN (500 eV) from distorted starts and from the neighbouring charges' structures, and then in HSE06 (450 eV) from the best of those, at Γ. Spin–orbit coupling and zero-point motion are left out. Charged cells have Kumagai and Oba's correction, and vertical levels that of Gake et al., both in our own code, with the film's dielectric constants from perturbation theory in r²SCAN, at Γ in one to three of its cells.", "known_error": "In our tests, mostly on vacancies, H and main-group guests in oxides and nitrides, a site's thermodynamic level in HSE06 moved by 0.05 eV in VASP at the same structures (root mean square), by 0.2 in a cell four times as large, and by 0.2 with 60% more starts, which moved a mean of six sites by 0.1. Most hardly moved, and a few by 1 eV or more. Those starts moved HSE06's vertical levels by 0.4 eV, and formation energies in both HSE06 and r²SCAN by 0.2, apart from two sites in Si₃N₄. Where we compared them, HSE06's gaps of such cells lay from about 1.5 eV under measured ones (SiO₂ and AlN) to about 1 over (Nb₂O₅), so whether a level near an edge is in a real film's gap isn't settled.", "check_against_measurements": "In HSE06, eleven vertical levels in amorphous oxides were 0.9 eV from measured absorption, photoemission and detrapping energies (root mean square), which misses our bar of 0.6, though an absorption also has the attraction that these leave out. The error in a change was 1.2 eV, against 2.1 for predicting none. HSE06's thermodynamic levels in two silicate glasses failed against redox potentials in melts: under 80% of pairs were in order, and changes were worse than predicting none. A melt compensates each charge and these cells don't, and the errors follow the defect's charge, by about 1 eV for each unit.", "definitions": "A level is the Fermi level at which two relaxed charges are equal in energy, whatever barrier lies between them. A vertical level keeps the atoms of its first charge, and has no attraction between electron and hole. Each method's edges are its own highest filled and lowest empty levels of the same cell with nothing added. They can be tail states, and they and the film's own traps can lie on the miscoordinated atoms that a fast quench leaves. U is the level at which a charge gains an electron less that at which it loses one. It is given only at sites where every carrier is on or beside the defect, so its mean needn't be the difference of the mean levels. A carrier counts as spread if under about half of it lies in a sphere of 15 atoms' volume. So small a cell can't hold a shallow, hydrogen-like state. A state with no unpaired electron is spin-restricted. Each method has its own state of each charge, which is the lowest that it found, except that one with a spread carrier has to be 0.7 eV lower to count, and one with a carrier trapped elsewhere 0.5 eV. Charges that weren't tried can be lower, as the film itself can trap further carriers. A bond is any contact within 0.45 Å of the covalent radii's sum that no third atom bridges at over 80°. Formation energies have the Fermi level at the method's own valence edge, and exchange atoms with Cl₂ molecules and O₂ molecules. They leave out what the glass itself gained, where undoing the defect shows a gain.", "charges_tried": ["+1", "0", "−1"], "sites": 6, "levels": [{"charges": "+1/0", "above_valence_edge_in_hse06_ev": {"mean": 2.74, "standard_deviation": 0.22, "sites": 6}, "below_conduction_edge_in_hse06_ev": {"mean": 1.18, "standard_deviation": 0.25, "sites": 6}, "above_valence_edge_by_site_in_hse06_ev": [2.49, 2.76, 2.92, 2.66, 3.06, 2.56], "above_valence_edge_where_all_carriers_are_on_or_beside_the_defect_in_hse06_ev": {"mean": 2.79, "standard_deviation": 0.2, "sites": 5}, "above_valence_edge_in_r2scan_ev": {"mean": 2.21, "standard_deviation": 0.19, "sites": 6}, "notes_on_hse06": ["At 5 of the 6 sites the spin changes on the atoms beside the Cl, and hardly on the Cl itself.", "At 1 of the 6 sites a carrier lies mainly on the film's atoms beyond the defect's first neighbours at charge 0, in a trap that the film has anyway or that the defect made."]}, {"charges": "0/−1", "above_valence_edge_in_hse06_ev": {"mean": 2.05, "standard_deviation": 0.3, "sites": 6}, "below_conduction_edge_in_hse06_ev": {"mean": 1.87, "standard_deviation": 0.31, "sites": 6}, "above_valence_edge_by_site_in_hse06_ev": [2.11, 1.62, 1.74, 2.2, 2.29, 2.35], "above_valence_edge_where_all_carriers_are_on_or_beside_the_defect_in_hse06_ev": {"mean": 1.96, "standard_deviation": 0.48, "sites": 2}, "above_valence_edge_in_r2scan_ev": {"mean": 1.63, "standard_deviation": 0.26, "sites": 6}, "notes_on_hse06": ["At 3 of the 6 sites a carrier lies mainly on the film's atoms beyond the defect's first neighbours at charge −1, in a trap that the film has anyway or that the defect made.", "At 2 of the 6 sites the spin changes on the atoms beside the Cl, and hardly on the Cl itself.", "At 1 of the 6 sites a carrier lies mainly on the film's atoms beyond the defect's first neighbours at charge 0, in a trap that the film has anyway or that the defect made."]}, {"charges": "+1/−1", "above_valence_edge_in_hse06_ev": {"mean": 2.4, "standard_deviation": 0.17, "sites": 6}, "below_conduction_edge_in_hse06_ev": {"mean": 1.53, "standard_deviation": 0.19, "sites": 6}, "above_valence_edge_by_site_in_hse06_ev": [2.3, 2.19, 2.33, 2.43, 2.68, 2.45], "above_valence_edge_where_all_carriers_are_on_or_beside_the_defect_in_hse06_ev": {"mean": 2.39, "standard_deviation": 0.26, "sites": 3}, "above_valence_edge_in_r2scan_ev": {"mean": 1.92, "standard_deviation": 0.15, "sites": 6}, "notes_on_hse06": ["At 3 of the 6 sites a carrier lies mainly on the film's atoms beyond the defect's first neighbours at charge −1, in a trap that the film has anyway or that the defect made."]}], "vertical_levels": [{"from_charge": "0", "to_charge": "+1", "above_valence_edge_in_hse06_ev": {"mean": 0.67, "standard_deviation": 0.4, "sites": 5}, "below_conduction_edge_in_hse06_ev": {"mean": 3.23, "standard_deviation": 0.41, "sites": 5}, "above_valence_edge_by_site_in_hse06_ev": [null, 0.04, 0.53, 0.83, 0.9, 1.07], "notes_on_hse06": ["At 1 of the 6 sites there is no value, as a carrier lay away from the defect, the orbital nearest the gap wasn't the defect's, the changed state wasn't found on it, or a calculation failed. The mean leaves such sites out."]}, {"from_charge": "0", "to_charge": "−1", "above_valence_edge_in_hse06_ev": {"mean": 3.19, "standard_deviation": 0.44, "sites": 5}, "below_conduction_edge_in_hse06_ev": {"mean": 0.71, "standard_deviation": 0.44, "sites": 5}, "above_valence_edge_by_site_in_hse06_ev": [null, 2.49, 3.24, 3.13, 3.51, 3.6], "notes_on_hse06": ["At 1 of the 6 sites there is no value, as a carrier lay away from the defect, the orbital nearest the gap wasn't the defect's, the changed state wasn't found on it, or a calculation failed. The mean leaves such sites out."]}, {"from_charge": "−1", "to_charge": "0", "above_valence_edge_in_hse06_ev": {"mean": 0.72, "standard_deviation": 0.12, "sites": 2}, "below_conduction_edge_in_hse06_ev": {"mean": 3.23, "standard_deviation": 0.2, "sites": 2}, "above_valence_edge_by_site_in_hse06_ev": [0.63, 0.81, null, null, null, null], "notes_on_hse06": ["At 4 of the 6 sites there is no value, as a carrier lay away from the defect, the orbital nearest the gap wasn't the defect's, the changed state wasn't found on it, or a calculation failed. The mean leaves such sites out."]}], "u_by_charge_in_hse06_ev": {"0": {"mean": -0.96, "standard_deviation": 0.27, "sites": 2}}, "states_in_hse06": [{"charge": "+1", "sites_where_it_is_the_lowest_of_the_charges_tried_somewhere_in_the_gap": 6, "sites_by_unpaired_electrons": {"0": 6}, "bonds_of_the_added_Cl": {"Te": {"mean_number": 1.7, "mean_length_angstrom": 2.65}}, "formation_energy_in_hse06_ev": {"mean": -0.54, "standard_deviation": 0.32, "sites": 6}, "formation_energy_in_r2scan_ev": {"mean": -0.09, "standard_deviation": 0.23, "sites": 6}}, {"charge": "0", "sites_by_where_its_carriers_lie": {"on or beside the defect": 5, "some trapped elsewhere in the film": 1}, "sites_where_it_is_the_lowest_of_the_charges_tried_somewhere_in_the_gap": 0, "sites_by_unpaired_electrons": {"1": 6}, "sites_by_element_with_most_spin": {"Te": 6}, "the_guests_spin_and_bonds_are_of": "the 5 of these sites with no carrier elsewhere", "spin_on_the_added_Cl_where_the_state_has_unpaired_electrons": {"mean": 0.08, "standard_deviation": 0.05, "sites": 5}, "bonds_of_the_added_Cl": {"Te": {"mean_number": 2.0, "mean_length_angstrom": 2.71}}, "formation_energy_in_hse06_ev": {"mean": 2.2, "standard_deviation": 0.24, "sites": 6}, "formation_energy_in_r2scan_ev": {"mean": 2.12, "standard_deviation": 0.22, "sites": 6}}, {"charge": "−1", "sites_by_where_its_carriers_lie": {"on or beside the defect": 3, "some trapped elsewhere in the film": 3}, "sites_where_it_is_the_lowest_of_the_charges_tried_somewhere_in_the_gap": 6, "sites_by_unpaired_electrons": {"0": 6}, "the_guests_spin_and_bonds_are_of": "the 3 of these sites with no carrier elsewhere", "bonds_of_the_added_Cl": {"Te": {"mean_number": 2.0, "mean_length_angstrom": 2.69}}, "formation_energy_in_hse06_ev": {"mean": 4.25, "standard_deviation": 0.46, "sites": 6}, "formation_energy_in_r2scan_ev": {"mean": 3.74, "standard_deviation": 0.36, "sites": 6}}], "film": {"cells": 6, "atoms_in_a_cell": {"O": 68, "Te": 34}, "atoms_of_all_its_cells_by_number_of_bonds_in_r2scan": {"O": {"1": 22, "2": 363, "3": 23}, "Te": {"3": 36, "4": 129, "5": 39}}, "density_in_r2scan_rvv10_g_per_cm3": 5.56, "static_dielectric_constant_in_r2scan": 26.13, "electronic_dielectric_constant_in_r2scan": 4.64, "gap_in_hse06_ev": 3.92, "gap_in_r2scan_ev": 3.1, "cells_found_to_trap_one_hole_stably_with_nothing_added_in_hse06": "6 of 6", "level_of_that_hole_above_valence_edge_in_hse06_ev": {"mean": 0.71, "standard_deviation": 0.07, "sites": 6}, "cells_found_to_trap_one_electron_stably_with_nothing_added_in_hse06": "6 of 6", "level_of_that_electron_above_valence_edge_in_hse06_ev": {"mean": 3.03, "standard_deviation": 0.13, "sites": 6}}, "run_times": ["a batch of r²SCAN relaxations in our DFT code, 96 runs (102 atoms): 14 to 796 s each on 16 vCPUs (AMD EPYC, Intel Xeon).", "a batch of HSE06 relaxations in our DFT code, 32 runs (2 to 102 atoms): 10 to 968 s each on 16 vCPUs (AMD EPYC, Intel Xeon).", "a batch of HSE06 single points in our DFT code, 6 runs (102 atoms): 84 to 222 s each on 16 vCPUs (AMD EPYC)."]}